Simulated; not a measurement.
{"formula": "Y5HfZn6", "space_group": "Immm", "property": "Bader charges", "method": {"name": "r²SCAN, with Bader's analysis of the density", "program": "our DFT code", "known_error": "In our tests on over 100 crystals, our DFT code's and VASP's mean charges of an element differed by 0.01 e in the median, and by about 0.3 e at most, in perchlorates, where our DFT code's match a calculation with all the electrons."}, "notes": ["Sites are numbered by element in the order of the structure's list, and are given only where an element's atoms differ by 0.05 e or more.", "A Bader charge is not an oxidation state: in a salt it's usually smaller, and in an alloy it also counts how the atoms share the space.", "Our own script averages the atoms' charges, and gives any maximum of the density on a bond between two like atoms of a non-metal or metalloid to those atoms.", "Electrons between the atoms, as in an electride, count as an atom's unless the density has a maximum there.", "The values leave out spin–orbit coupling."], "caution": "The crystal's structure or ground state is in some doubt; see the notes after the results.", "values": {"mean_charges_e": {"Y": 1.46, "Hf": 1.08, "Zn": -1.4}, "charges_of_unlike_sites_e": {"Zn1": -1.24, "Zn2": -1.48}, "mean_basin_volumes_Å3": {"Y": 17.4, "Hf": 18.8, "Zn": 25.6}}, "structure": {"cell": {"a": 4.969, "b": 6.981, "c": 14.958}, "sites": [["Y", "2a", 0, 0, 0], ["Y", "4i", 0, 0, 0.3244], ["Y", "4j", 0.5, 0, 0.162], ["Hf", "2d", 0.5, 0, 0.5], ["Zn", "4h", 0, 0.2164, 0.5], ["Zn", "8l", 0, 0.2693, 0.158]], "relaxed_in": "r²SCAN", "starting_structure": "a calculated one from the Alexandria database"}, "ground_state": {"method": "r²SCAN", "program": "our DFT code", "energy_above_hull_meV_per_atom": 39, "magnetic_order": "ferromagnetic", "kind_of_order_is_decided_in_this_method": false}, "notes_on_the_results": {"notes": ["The remaining notes are on the crystal's structure and ground state.", "The magnetic order is undecided, since no order with opposed spins was tried. DFT often gives a metal weak moments that the real one lacks, so this one's may not be real.", "The moments vanish in a run with spin–orbit coupling, so the magnetic order that is given may exist only without it."]}, "run_times": {"this_property": ["Our DFT code, r²SCAN single point with Bader charges (12 atoms, 360 k-points, spin-polarised): 46 s on 16 vCPUs (AMD EPYC)."]}}